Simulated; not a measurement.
{"formula": "Cd5Te4S", "space_group": "R3m", "property": "surface energy and band edges", "of": {"face": "(1 1 -2 6)", "terminations": ["Cd, with Te at 0.24 Å, Cd at 0.37 Å, Te at 0.61 Å, Cd at 0.91 Å and S at 1.05 Å beneath it as cut", "Te, with Cd at 0.24 Å, Te at 0.37 Å, Cd at 0.61 Å and S at 0.84 Å beneath it as cut"]}, "method": {"name": "r²SCAN+rVV10 on a slab", "program": "dft"}, "notes": ["The cut breaks 6.7 Cd–Te (2.80 to 2.81 Å) and 1.3 Cd–S (2.67 Å) bonds per nm², for the two new faces together.", "The slab's two sides differ, so its energy and stress are their means, and any pair of numbers is in the order of the terminations.", "The slab is bare and stoichiometric. A learned potential (PET-OMat) chose its cut.", "The values leave out spin–orbit coupling.", "The remaining notes are on the crystal's structure and ground state.", "Without spin–orbit coupling, a narrow gap in r²SCAN+rVV10 of a compound of Sb, Te, Hg or Tl can be too wide as well as too narrow.", "With spin–orbit coupling a gap in r²SCAN+rVV10 is usually too narrow, so it needn't be nearer the real one than the gap without."], "caution": "Some of these results are doubtful; see the notes after them.", "structure": {"cell": {"a": 4.513, "c": 55.361}, "sites": [["Cd", "3a", 0, 0, 0], ["Cd", "3a", 0, 0, 0.1949], ["Cd", "3a", 0, 0, 0.3898], ["Cd", "3a", 0, 0, 0.5974], ["Cd", "3a", 0, 0, 0.7923], ["Te", "3a", 0, 0, 0.1441], ["Te", "3a", 0, 0, 0.5466], ["Te", "3a", 0, 0, 0.7416], ["Te", "3a", 0, 0, 0.949], ["S", "3a", 0, 0, 0.3441]], "relaxed_in": "r²SCAN+rVV10", "starting_structure": "a calculated one from the Materials Project", "slab": {"atoms": 80, "thickness_A": 17.5, "surface_cell": {"a": 7.82, "b": 19.18, "gamma": 82.2}}}, "values": {"mean_surface_energy_J_per_m2": null, "ionisation_energy_eV": null, "electron_affinity_eV": null}, "ground_state": {"method": "r²SCAN+rVV10", "program": "dft", "energy_above_hull_meV_per_atom": 31, "magnetic_order": "none"}, "notes_on_the_results": {"notes": ["As cut, the slab has an electric field inside, from a polar cut or from charge that passes between its sides, and it wasn't relaxed. Another termination of this face needn't have one. Such a field tilts a slab's levels, and makes its energy depend on its thickness. So its figures are unreliable, and none is given as a value."], "on_the_method": {"known_error": "None applies, since it gives no value."}}, "run_times": {"this_property": ["The learned potential PET-OMat, first guess at the structure, which DFT may not use (10 atoms): 12 s on 4 vCPUs (AMD EPYC).", "The learned potential PET-OMat, screening and relaxations of candidate slabs, 4 runs (at most 128 atoms): from 68 s (1 face) to 3.9 min (14 faces) on 16 vCPUs (AMD EPYC), summing to 8.9 min.", "r²SCAN+rVV10 relaxation in a fixed cell (50 atoms, 6 k-points, cell with vacuum, 4 steps): 61 s on 16 vCPUs (AMD EPYC).", "r²SCAN+rVV10 relaxation in a fixed cell (50 atoms, 5 k-points, cell with vacuum, 4 steps): 6 s on one H100 GPU.", "r²SCAN+rVV10 single point, 5 runs: from 36 s (10 atoms, 128 k-points) to 7.8 min (50 atoms, 8 k-points, cell with vacuum) on 4 vCPUs, summing to 11 min.", "r²SCAN+rVV10 single point (50 atoms, 7 k-points, cell with vacuum): 5 s on one H100 GPU.", "r²SCAN+rVV10 relaxation in a fixed cell, 2 runs (80 atoms, cell with vacuum): 4.1 min (5 k-points, 5 steps) and 4.3 min (6 k-points, 6 steps) on 16 vCPUs (Intel Xeon).", "r²SCAN+rVV10 single point, 15 runs: from 36 s (50 atoms, 4 k-points, cell with vacuum) to 14 min (80 atoms, 21 k-points, cell with vacuum) on 16 vCPUs, summing to 64 min.", "r²SCAN+rVV10 single point with band energies, 2 runs (80 atoms, cell with vacuum): 5.6 min (8 k-points, bands at 11 k-points) and 7.9 min (7 k-points, bands at 13 k-points) on 16 vCPUs (Intel Xeon).", "r²SCAN+rVV10 single point with band energies, 2 runs (10 atoms, bands at 1 k-point): 22 s (64 k-points) and 27 s (100 k-points) on 4 vCPUs (Intel Xeon).", "HSE06 single point (10 atoms, 64 k-points): 22 s on 16 vCPUs (AMD EPYC).", "HSE06 single point, 2 runs (50 atoms, cell with vacuum): 7.3 min (3 k-points) and 8.5 min (4 k-points) on 16 vCPUs (Intel Xeon).", "Together these used 31 vCPU-hours and 11 s of an H100.", "These runs were for 6 cuts of its faces together."]}}